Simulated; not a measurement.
{"formula": "Tl3UGe2Se6", "space_group": "C2/m", "property": "effective masses", "method": {"name": "r²SCAN+rVV10 without spin–orbit coupling or phonons, as the bare bands' conductivity masses, averaged over each edge's carriers at 300 K", "program": "The DFT code and BoltzTraP2 26.3.1", "known_error": "We have no test on magnets or on f bands, whose masses depend strongly on the functional."}, "notes": ["A carrier's mass is the harmonic mean over directions.", "The distance to the next band is the least at one k-point, among the states within 0.1 eV of the edge.", "The moments are held in their order, which a real crystal may have lost at 300 K. Another order, even of nearly the same energy, can halve or double a heavy mass.", "In reality an actinide's 5f bands are much changed by spin–orbit coupling and by correlation, which are left out, so the figures for any edge that is made of them are only a rough guide.", "The remaining notes are on the crystal's structure and ground state.", "A partly filled 5f shell has several states in r²SCAN, and a calculation can end in one that is up to 0.1 eV per atom above the lowest, with another gap and another ranking of the magnetic orders.", "The ground state's moments on uranium are the spins alone, without the orbital moments that spin–orbit coupling brings. The real moments on uranium, and their order, may be quite different, or they may vanish.", "r²SCAN puts the filled 5f levels of uranium too high and the empty ones too low, so the real gap may be much wider than r²SCAN's.", "r²SCAN+rVV10 can choose the wrong magnetic order, or give one to a crystal that really has none."], "values": {"electron_mass_mₑ": 2.8, "electron_masses_by_direction_mₑ": {"along b": 1.9, "at 2° from a": 2.0, "at 2° from the normal to the ab plane": 20}, "electron_density_of_states_mass_mₑ": 3.9, "effective_density_of_conduction_states_at_300_K_per_cm3": 1.9e+20, "distance_to_the_next_conduction_band_of_its_spin_eV": 0.01, "hole_mass_mₑ": 0.8, "hole_masses_by_direction_mₑ": {"at 17° from [10−1]": 0.52, "along b": 0.9, "at 11° from [101]": 1.4}, "hole_density_of_states_mass_mₑ": 2.3, "effective_density_of_valence_states_at_300_K_per_cm3": 8.7e+19, "distance_to_the_next_valence_band_of_its_spin_eV": 0.02}, "structure": {"cell": {"a": 7.117, "b": 12.301, "c": 7.85, "beta": 107.43}, "sites": [["Tl", "2a", 0, 0, 0], ["Tl", "4g", 0, 0.3309, 0], ["U", "2d", 0, 0.5, 0.5], ["Ge", "4h", 0, 0.1675, 0.5], ["Se", "4i", 0.2429, 0, 0.7033], ["Se", "8j", 0.2284, 0.3367, 0.6981]], "relaxed_in": "r²SCAN+rVV10", "starting_structure": "a calculated one from the Alexandria database"}, "ground_state": {"method": "r²SCAN+rVV10", "program": "dft", "energy_above_hull_meV_per_atom": 29, "magnetic_order": "antiferromagnetic"}, "notes_on_the_results": {"notes": ["The magnetic cell is twice as large as the crystal's primitive cell. That folds the bands, so the next band can be the same one, brought from another wavevector."]}, "run_times": {"this_property": ["r²SCAN+rVV10 single point with band energies, 7 runs (24 atoms, 81 k-points, spin-polarised): from 32 s (bands at 34 k-points) to 4.5 min (bands at 320 k-points) on 16 vCPUs, summing to 15 min.", "BoltzTraP2, band interpolation and Boltzmann transport (24 atoms, 24 bands, 558 irreducible k-points): 35 s on 4 vCPUs (AMD EPYC).", "Together these used 4.0 vCPU-hours."]}}